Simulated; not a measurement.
{"material": "amorphous SiO₂/largely crystalline HfO₂ with an oxide layer of 50% Ag and 50% Sn", "family": "dipole layers between amorphous silica and largely crystalline hafnia", "design": {"dopant": "Ag", "codopant": "Sn", "share": 50}, "added_cations_1e14_per_cm2": {"Ag": 3.63, "Sn": 3.63}, "method": "Learned potentials made this structure. NEP89 quenched the two films, and PET-MAD relaxed them, and then, with every mass set to 25 u, melted the middle of the stack at 5000 K, held it at 3200 K for 4.5 ps, cooled it to 1400 K in 9 ps and then to 100 K, and relaxed it. r²SCAN at 500 eV (PAW, Γ point, dipole correction) then relaxed it for up to 12 steps, towards 0.12 eV/Å. Atoms tagged 0 stayed where the potentials put them, and those tagged 2 moved as one body. The undoped stacks' and crystalline oxides' values were calculated beforehand in the DFT code, with the same PAW files. A threshold shift is the vacuum step of a blank, which is the same stack with a layer of HfO₂, less this stack's.", "check_against_measurements": "This method missed its check: for six elements, differences between mean shifts were 0.32 V off, where 0.25 was allowed and predicting no change gives 0.44. That supports a large change's direction, and not its size. The other quantities are unchecked. No measured shift was compared for Ag. No measured shift was compared for Sn.", "limits": "There is no silicon channel, gate metal or fixed charge, and the layer was put at the interface by hand. The potentials have no explicit long-range electrostatics. PET-MAD's energies favour large dipoles more than r²SCAN's do, so it probably exaggerates differences between layers. The slab's free faces can set its gap. The melt's height is fixed by an assumed volume for each oxide, which the added thickness mostly repeats.", "note": "This is one small glass. Its step scatters from glass to glass by 0.6 to 1.2 V, depending on the layer, so only the mean of many is a prediction. A state's shares are as the DFT code divides it among the atoms, and another division would give other shares.", "zero_of_the_shifts": "The blank only adds HfO₂ to HfO₂, which should shift nothing, yet its vacuum step lies 0.26 ± 0.05 V from that of the stack with no layer, for an unknown cause. So the zero of these shifts is unsure by about that much, and those from the blank were mostly more negative than the measured ones.", "threshold_shift_of_all_cells_V": {"mean": -0.548, "standard_error": 0.089, "cells": 108, "mean_from_the_stack_with_no_layer": -0.274}, "r2SCAN": {"vacuum_step_hafnia_less_silica_eV": -1.16, "slab_gap_eV": 1.92, "highest_filled_state_shares": {"O": 0.56, "Si": 0.01, "Hf": 0.0, "Ag": 0.41, "Sn": 0.02}, "lowest_empty_state_shares": {"O": 0.53, "Si": 0.01, "Hf": 0.05, "Ag": 0.17, "Sn": 0.24}, "threshold_shift_V": -0.39, "largest_force_left_eV_per_angstrom": 0.253, "dopants": {"Ag": {"effective_coordination_number": 3.04, "oxygen_bond_angstrom": 2.308, "share_of_its_oxygens_on_Si": 0.25, "share_of_its_oxygens_on_Hf": 0.67}, "Sn": {"effective_coordination_number": 4.37, "oxygen_bond_angstrom": 1.999, "share_of_its_oxygens_on_Si": 0.31, "share_of_its_oxygens_on_Hf": 0.56}}, "Si_O_Si_bridges": 44, "oxygens_on_one_Si": 8, "O_O_bonds": 0}, "structure_from_the_learned_potentials": {"cell_angstrom": [10.5, 10.5, 29.0], "elements": "O O Si O O O O O O O Si O O O Si Si O O Si Si O O Si Si O O Si O Si Si O Si Si Si Si Si O Si Si O Si O Si O O O O O Si O O O O O O Si O O O O O O O Si O O Si O O O O O Hf O O Hf O O O O O Hf Hf Hf O Hf O O O O Hf O O O Hf O O Hf Hf O O O O O O O Hf O O O Hf Hf Hf O O O O O O O O Hf O O O Hf Hf Hf O Hf O Hf O O Hf O O O O Hf Hf Hf O O O O O O Ag Sn Ag O O O O Ag Ag O Sn O Sn Sn", "tags": "010111010010110100001001011111000111000000000101000011110111110111111000211212212211112222212211112211211212211121122121221121121222211211221221111111111111111111", "positions_angstrom": [[8.918, 8.432, 8.394], [3.33, 0.013, 12.202], [9.775, 1.052, 7.16], [7.902, 10.198, 10.09], [9.881, 8.318, 10.792], [5.588, 0.948, 11.117], [4.837, 8.443, 7.992], [10.417, 7.074, 13.18], [6.283, 1.078, 8.608], [0.777, 1.049, 6.573], [6.63, 8.241, 12.406], [5.702, 6.305, 5.563], [0.985, 0.214, 10.889], [5.052, 6.479, 9.973], [7.134, 6.383, 6.436], [2.32, 9.825, 11.175], [3.78, 4.45, 5.308], [2.109, 9.531, 5.448], [1.842, 8.138, 6.289], [5.511, 2.351, 7.962], [7.595, 7.993, 13.684], [2.535, 3.349, 7.262], [4.111, 5.93, 5.959], [8.848, 3.336, 10.401], [6.579, 3.515, 7.739], [1.746, 8.508, 11.905], [0.511, 1.408, 9.914], [3.526, 5.544, 11.786], [0.449, 7.528, 11.723], [8.527, 8.705, 9.998], [4.159, 5.885, 7.583], [8.142, 3.76, 7.461], [2.794, 3.078, 8.831], [1.735, 3.809, 13.874], [2.109, 5.091, 11.152], [7.438, 4.301, 12.789], [8.94, 2.442, 6.86], [2.239, 0.499, 6.146], [9.228, 8.556, 6.803], [8.087, 7.658, 6.034], [5.133, 6.892, 8.426], [8.111, 5.044, 6.436], [3.501, 2.99, 5.997], [4.367, 2.756, 9.031], [4.866, 2.257, 6.488], [10.311, 2.673, 10.617], [2.849, 6.98, 5.64], [6.082, 4.772, 11.974], [3.508, 9.333, 8.321], [3.264, 0.193, 7.427], [6.653, 6.576, 7.978], [2.259, 8.384, 7.858], [7.362, 7.973, 10.956], [1.046, 6.27, 10.873], [1.499, 4.196, 12.339], [4.878, 0.398, 12.476], [0.204, 7.961, 6.346], [2.359, 4.323, 9.759], [7.689, 2.238, 10.506], [5.386, 7.196, 12.474], [5.885, 9.642, 12.767], [1.621, 2.186, 13.982], [8.663, 4.085, 8.972], [6.864, 0.927, 10.121], [3.281, 9.57, 9.884], [8.624, 4.294, 11.67], [5.054, 5.948, 11.508], [1.906, 1.824, 9.249], [0.523, 4.525, 14.764], [9.102, 10.183, 6.551], [2.8, 1.732, 5.215], [9.939, 0.973, 8.78], [10.372, 8.042, 23.358], [1.921, 2.763, 19.655], [8.87, 5.025, 19.79], [6.872, 2.794, 23.361], [10.148, 2.41, 18.374], [1.625, 4.087, 23.732], [3.372, 1.319, 21.971], [1.72, 7.948, 19.893], [10.37, 9.293, 21.775], [3.372, 2.793, 23.359], [10.449, 9.087, 19.652], [8.562, 6.105, 17.989], [7.231, 7.513, 18.675], [9.543, 6.191, 14.755], [8.622, 1.648, 23.785], [3.372, 6.57, 21.973], [6.873, 6.569, 21.972], [8.62, 9.337, 23.733], [8.622, 5.456, 22.26], [0.943, 7.174, 16.255], [10.373, 6.571, 21.969], [1.621, 1.646, 23.783], [3.519, 4.15, 19.672], [8.653, 9.978, 20.045], [6.575, 10.39, 18.044], [1.595, 6.582, 18.314], [3.372, 8.043, 23.36], [5.121, 1.647, 23.784], [1.505, 0.012, 20.13], [7.019, 10.418, 15.418], [10.371, 1.32, 21.972], [3.249, 0.267, 18.165], [1.736, 2.256, 16.657], [5.122, 6.897, 23.785], [5.299, 6.512, 18.248], [6.871, 9.292, 21.776], [10.371, 4.044, 21.778], [2.439, 10.302, 15.144], [5.056, 1.139, 18.159], [10.379, 3.328, 16.413], [6.873, 8.042, 23.36], [1.653, 5.295, 20.123], [4.73, 2.028, 16.421], [5.118, 4.087, 23.733], [8.618, 4.089, 23.735], [5.036, 5.417, 20.12], [6.872, 1.32, 21.973], [10.081, 7.351, 18.714], [8.624, 6.896, 23.785], [5.122, 0.206, 22.26], [9.122, 2.108, 15.634], [8.574, 7.398, 16.164], [3.372, 4.043, 21.775], [0.118, 3.935, 19.659], [6.745, 9.251, 19.616], [1.62, 0.207, 22.257], [2.925, 8.167, 17.72], [5.122, 5.457, 22.26], [5.121, 9.337, 23.733], [8.62, 0.208, 22.26], [6.871, 4.042, 21.777], [9.039, 4.892, 16.389], [3.298, 9.221, 19.607], [1.62, 9.337, 23.731], [0.525, 9.951, 17.795], [7.157, 2.904, 13.604], [3.372, 9.291, 21.776], [10.372, 2.793, 23.361], [1.412, 1.29, 18.388], [1.621, 5.457, 22.26], [1.62, 6.896, 23.785], [6.694, 5.164, 17.743], [5.053, 0.021, 20.133], [3.202, 3.999, 14.594], [4.939, 8.072, 19.511], [4.749, 1.365, 13.748], [6.466, 3.708, 15.949], [3.276, 1.802, 15.086], [0.528, 0.013, 13.89], [9.126, 0.269, 12.998], [5.507, 7.397, 16.298], [7.992, 5.345, 13.896], [0.511, 4.858, 17.902], [4.414, 5.698, 15.238], [6.995, 3.565, 19.536], [4.887, 2.772, 19.232], [7.009, 8.476, 15.527], [3.425, 5.502, 18.086], [1.678, 9.003, 16.37], [8.037, 1.192, 14.26]]}, "structure_after_r2SCAN": {"cell_angstrom": [10.5, 10.5, 29.0], "elements": "O O Si O O O O O O O Si O O O Si Si O O Si Si O O Si Si O O Si O Si Si O Si Si Si Si Si O Si Si O Si O Si O O O O O Si O O O O O O Si O O O O O O O Si O O Si O O O O O Hf O O Hf O O O O O Hf Hf Hf O Hf O O O O Hf O O O Hf O O Hf Hf O O O O O O O Hf O O O Hf Hf Hf O O O O O O O O Hf O O O Hf Hf Hf O Hf O Hf O O Hf O O O O Hf Hf Hf O O O O O O Ag Sn Ag O O O O Ag Ag O Sn O Sn Sn", "tags": "010111010010110100001001011111000111000000000101000011110111110111111000211212212211112222212211112211211212211121122121221121121222211211221221111111111111111111", "positions_angstrom": [[8.918, 8.432, 8.394], [3.382, -0.018, 12.234], [9.775, 1.052, 7.16], [7.936, 10.241, 10.1], [9.891, 8.443, 10.751], [5.595, 0.866, 11.082], [4.837, 8.443, 7.992], [10.378, 7.022, 12.967], [6.283, 1.078, 8.608], [0.777, 1.049, 6.573], [6.646, 8.221, 12.359], [5.702, 6.305, 5.563], [1.016, 0.261, 10.929], [5.065, 6.502, 9.968], [7.134, 6.383, 6.436], [2.349, 9.857, 11.191], [3.78, 4.45, 5.308], [2.109, 9.531, 5.448], [1.842, 8.138, 6.289], [5.511, 2.351, 7.962], [7.686, 7.944, 13.591], [2.535, 3.349, 7.262], [4.111, 5.93, 5.959], [8.823, 3.36, 10.402], [6.579, 3.515, 7.739], [1.759, 8.534, 11.891], [0.496, 1.419, 9.932], [3.466, 5.65, 11.714], [0.469, 7.589, 11.59], [8.525, 8.742, 9.969], [4.159, 5.885, 7.583], [8.142, 3.76, 7.461], [2.794, 3.078, 8.831], [1.709, 4.035, 13.696], [2.078, 5.219, 11.006], [7.344, 4.244, 12.684], [8.94, 2.442, 6.86], [2.239, 0.499, 6.146], [9.228, 8.556, 6.803], [8.087, 7.658, 6.034], [5.133, 6.892, 8.426], [8.111, 5.044, 6.436], [3.501, 2.99, 5.997], [4.367, 2.756, 9.031], [4.866, 2.257, 6.488], [10.26, 2.654, 10.659], [2.849, 6.98, 5.64], [5.966, 4.677, 11.893], [3.508, 9.333, 8.321], [3.264, 0.193, 7.427], [6.653, 6.576, 7.978], [2.259, 8.384, 7.858], [7.356, 7.993, 10.897], [1.078, 6.424, 10.626], [1.368, 4.391, 12.174], [4.925, 0.408, 12.486], [0.204, 7.961, 6.346], [2.37, 4.376, 9.677], [7.653, 2.271, 10.507], [5.441, 7.142, 12.468], [5.912, 9.613, 12.806], [1.759, 2.41, 13.767], [8.663, 4.085, 8.972], [6.868, 0.94, 10.111], [3.277, 9.594, 9.879], [8.564, 4.396, 11.608], [5.021, 5.936, 11.481], [1.884, 1.857, 9.269], [0.486, 4.717, 14.578], [9.102, 10.183, 6.551], [2.8, 1.732, 5.215], [9.939, 0.973, 8.78], [10.704, 8.565, 23.18], [2.242, 3.303, 19.422], [9.183, 5.578, 19.694], [7.204, 3.317, 23.183], [10.411, 2.873, 18.305], [1.957, 4.61, 23.554], [3.704, 1.842, 21.793], [2.035, 8.468, 19.739], [10.702, 9.816, 21.597], [3.704, 3.316, 23.181], [10.766, 9.597, 19.495], [8.883, 6.602, 17.845], [7.548, 8.134, 18.364], [9.31, 6.315, 14.468], [8.954, 2.171, 23.607], [3.704, 7.092, 21.795], [7.205, 7.092, 21.794], [8.952, 9.86, 23.555], [8.954, 5.979, 22.082], [1.349, 7.584, 16.197], [10.705, 7.094, 21.791], [1.953, 2.169, 23.605], [3.824, 4.673, 19.503], [8.989, 10.522, 19.893], [6.982, 11.103, 17.929], [1.892, 7.089, 18.166], [3.704, 8.566, 23.182], [5.454, 2.17, 23.606], [1.828, 0.538, 19.958], [6.979, 10.636, 15.302], [10.703, 1.843, 21.794], [3.558, 0.824, 18.004], [1.886, 2.718, 16.45], [5.455, 7.42, 23.607], [5.594, 7.034, 18.147], [7.203, 9.815, 21.598], [10.703, 4.567, 21.6], [2.81, 10.728, 15.093], [5.359, 1.699, 17.971], [10.475, 3.725, 16.354], [7.205, 8.564, 23.182], [1.954, 5.799, 19.945], [4.939, 2.567, 16.212], [5.45, 4.61, 23.555], [8.95, 4.612, 23.557], [5.33, 5.948, 19.959], [7.204, 1.842, 21.795], [10.368, 7.881, 18.567], [8.956, 7.419, 23.607], [5.454, 0.729, 22.082], [9.19, 2.464, 15.64], [8.796, 7.705, 15.925], [3.704, 4.566, 21.597], [0.41, 4.45, 19.512], [7.091, 9.843, 19.407], [1.953, 0.73, 22.079], [3.25, 8.708, 17.602], [5.454, 5.98, 22.082], [5.453, 9.86, 23.555], [8.952, 0.731, 22.082], [7.204, 4.565, 21.599], [9.127, 5.244, 16.265], [3.624, 9.753, 19.43], [1.952, 9.86, 23.553], [0.81, 10.453, 17.642], [7.264, 2.772, 13.338], [3.704, 9.814, 21.598], [10.704, 3.316, 23.183], [1.715, 1.786, 18.224], [1.953, 5.98, 22.082], [1.953, 7.419, 23.607], [7.01, 5.7, 17.73], [5.368, 0.571, 19.935], [3.193, 4.325, 14.369], [5.296, 8.632, 19.357], [4.832, 1.529, 13.615], [6.546, 4.221, 16.007], [3.448, 2.221, 14.915], [0.814, 0.275, 14.056], [9.348, 0.136, 13.418], [5.652, 7.68, 16.111], [7.738, 5.274, 13.878], [0.638, 5.395, 17.747], [4.364, 6.051, 15.108], [7.375, 3.972, 19.381], [5.201, 3.331, 19.015], [7.165, 8.722, 15.385], [3.716, 6.001, 17.918], [1.937, 9.442, 16.242], [8.211, 1.37, 14.346]]}, "run_times": ["melt and quench of 2 cells with the learned potential PET-MAD, 64 runs (162 atoms): 2,588 to 4,811 s each on 4 vCPUs (AMD EPYC, Intel Xeon).", "r²SCAN relaxation, 127 runs (162 atoms): 123 to 1,212 s each on 16 vCPUs (AMD EPYC, Intel Xeon).", "HSE06 single point, 3 runs (162 atoms): 427 to 565 s each on 16 vCPUs (AMD EPYC)."]}